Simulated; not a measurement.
{"formula": "Y2Au12Si7", "space_group": "P-3", "property": "Mössbauer parameters", "of": {"nucleus": "197Au"}, "method": {"name": "r²SCAN", "program": "dft", "known_error": "Those of linear gold(I) were 11 to 38% too small, and those of square-planar gold(III) up to 1.9 mm/s off, most of all where the measured one is near zero."}, "notes": ["Spin–orbit coupling is left out, which can move the gradients at and beside Au. In our tests it moved some heavy elements' by next to nothing, and Bi's in Bi₂Se₃ by over half.", "Where the asymmetry is near 1, the signs and Vzz's axis say little.", "The line was fitted to shifts from −1.47 to +2.45 mm/s, so one outside that range may be further off."], "values": {"sites": {"Au1": {"isomer_shift_mm_per_s": null, "quadrupole_splitting_mm_per_s": -1.26, "Vzz_1e21_V_per_m2": -11.2, "asymmetry": 0.65, "Vzz_axis": "at right angles to c (towards a neighbouring Si)"}, "Au2": {"isomer_shift_mm_per_s": null, "quadrupole_splitting_mm_per_s": -1.04, "Vzz_1e21_V_per_m2": -8.83, "asymmetry": 0.85, "Vzz_axis": "at 39° to its shortest bond (to Si)"}}}, "structure": {"cell": {"a": 10.093, "c": 4.297}, "sites": [["Y", "2d", "1/3", "2/3", 0.257], ["Au", "6g", 0.078, 0.4631, 0.7443], ["Au", "6g", 0.1259, 0.2666, 0.2849], ["Si", "1a", 0, 0, 0], ["Si", "6g", 0.1127, 0.7166, 0.78]], "relaxed_in": "r²SCAN", "starting_structure": "a calculated one from the Alexandria database"}, "ground_state": {"method": "r²SCAN", "program": "dft", "energy_above_hull_meV_per_atom": 100, "magnetic_order": "none"}, "notes_on_the_results": {"notes": ["The parameters are for atoms at rest. Velocities are for the γ ray of 77.3 keV. The splitting has the sign of eQVzz, for the ground level's tabulated quadrupole moment Q of +547 mb (Stone, IAEA, INDC(NDS)-0833, 2021). A site's number counts its element's sites in the structure's order.", "At Au1 the isomer shift comes out as +2.95 mm/s.", "At Au2 the isomer shift comes out as +2.73 mm/s.", "By Löwdin's projections in the DFT code, Au1's d orbitals hold 9.59 electrons, and dxy + dx²−y² − (dxz + dyz)/2 − dz² is +0.03, with z along the axis of Vzz; Au2's d orbitals hold 9.59 electrons, and dxy + dx²−y² − (dxz + dyz)/2 − dz² is +0.04, with z along the axis of Vzz. These counts move charge from anions to cations, so they compare only between sites with like neighbours, and to about 0.03 electron. A positive imbalance makes Vzz more positive, but uneven p orbitals, which aren't counted, often outweigh it.", "The isomer shift is against a source in Pt, from the density at the nucleus by a straight line that is fitted to the measured shifts of 12 sites. It misses those by nearly a fifth of their range, so the shift isn't given as a value."]}, "run_times": {"this_property": ["r²SCAN single point with electric field gradients (21 atoms, 648 k-points): 41 s on 16 vCPUs (Intel Xeon).", "r²SCAN single point with electric field gradients on a coarser k-mesh as a check (21 atoms, 300 k-points): 91 s on 4 vCPUs (Intel Xeon).", "r²SCAN single point (21 atoms, 300 k-points): 47 s on 16 vCPUs (Intel Xeon).", "Together these used 30 vCPU-minutes."]}}